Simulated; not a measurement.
{"property": "capture of carriers at a defect's level", "host": "monoclinic ZrO₂", "formula": "ZrO2", "space_group": "P2_1/c", "defect": "Sr on a site of Zr", "symbol": "Sr_Zr", "level": "(-1/-2)", "series": ["Capture at the levels of Sr_Zr in monoclinic ZrO₂", "Capture at the (-1/-2) level of Sr_Zr in monoclinic ZrO₂, alone and with a neighbouring defect", "Capture at the (-1/-2) level of defects on a site of Zr in monoclinic ZrO₂", "Capture at the (-1/-2) level of Sr on a cation's site, in several hosts"], "method": "Every value is calculated by DFT, and not measured, in our plane-wave PAW DFT code. Each is under its method's name: the screened hybrid HSE06; DD-r²SCAN, which is r²SCAN with a share of 1/ε∞ = 0.206 of unscreened exact exchange; the middle-range hybrid HISS; or plain r²SCAN, whose gap is too narrow. The cell has 144 sites, on r²SCAN's lattice, with one mean-value k-point and smooth cutoffs centred on 510 eV (HSE06 and HISS) and 540 eV (DD-r²SCAN and r²SCAN). Each charge's start came from a search of many sites, shapes and spins in r²SCAN and HSE06, on an earlier build. HSE06 relaxed those starts. To find two states that a downhill path joins, one charge's structure is then given the other charge and relaxed. Each method relaxed both states at those spins, and followed each along the line through the minima, with closed shells kept unpolarised. Lower electronic states were searched for at both minima's structures, and not at the other points. The points take a looser SCF tolerance than the default, which moved a test's energy by under 0.2 meV. Where the carrier leaves its orbital on the defect, the difference of the two curves is extended as a straight line. Levels have Kumagai and Oba's correction (Phys. Rev. B 89, 195205), and count from that method's own band edges. The ions beyond the cell are added, as a second vibration that a point charge displaces, to the relaxation energies, Huang–Rhys factors, light, barriers and cross-sections. Cross-sections follow Alkauskas, Yan and Van de Walle (Phys. Rev. B 90, 075202), on each method's anharmonic curves. All take HSE06's electron–phonon coupling with the bands within 26 meV of the edge, uncorrected for the cell's charge, and a point charge's Sommerfeld factor at HSE06's harmonic mean mass. That analysis is by our own code. There is no spin–orbit coupling, dispersion term, vibrational entropy or narrowing of the gap by vibrations.", "lab_check": {"result": "This kind missed most of the marks that were set before it was compared with measurements. Only its levels passed. The figures are HSE06's, mostly for Si, Ge and GaN, and no gate oxide or silicon nitride was checked.", "levels": "Passed in HSE06 and DD-r²SCAN, and missed in the other two. 55 of 57 were found, and missed by 0.13 eV on average (10% of the gap), and by up to 0.67. DD-r²SCAN's missed by 0.13, HISS's by 0.18 and r²SCAN's by 0.28. Differences within a host missed by 0.14 eV, which is 90% of their mean size, though those over 0.2 eV had the right sign in 93% of pairs. The only three in oxides (Ga₂O₃ and ZnO) were all about 0.4 eV too shallow (34 to 71% of their depth). HSE06's gaps of GaN and AlN are 8% too narrow, and the other hybrids' 5 to 16% too wide. Oxides' gaps may be further off.", "relaxation_energies": "Missed. 20 were too large by 0.17 eV on average (53% of the measured mean), as an offset and not a factor, and the other hybrids' were larger still. In GaN about 0.07 eV of that comes from how the measured ones are defined. Changes within a host were good to 28%, and those over 0.1 eV had the right sign in 96% of pairs. Ten phonon energies were 37% too low, largely as they leave out the ions beyond the cell.", "light": "Missed. All 16 energies were too low, by 0.45 eV on average (17%; DD-r²SCAN's missed by 12% and HISS's by 11%) and by up to 1.3 in ZnO, though changes over 0.2 eV within a host all had the right sign. Ten widths in GaN were within 11% on average, but their order was unreliable.", "cross_sections": "Missed badly. 30 of 44 got a value. The 16 that release under three times their relaxation energy were off by a median factor of 10, and by up to 10⁵. The other 14 were off by a median factor of about 6,000, and by up to 10¹⁰ or more, nearly all too low, as were all 7 at attractive centres.", "barriers": "Missed. The cross-sections' own had a value for only 11, which missed by 0.02 eV on average, or as much as their size. Of the 16 classical barriers on the curves, 8 were under 0.1 eV, and the rest were 0.12 to 2.3 eV. So a high barrier or a small cross-section here doesn't show that the real capture is slow."}, "known_error": "A random sample, of 69 levels of 25 defects, was repeated in HSE06 in a cell about twice as large, at one k-point. In gaps over 2 eV the levels moved by 0.3% of the gap on average, the relaxation energies by 1.5% of their mean and the barriers by 5% of theirs. In narrower gaps those were 1.3%, 7% and 27%, the last mostly in a few cases. Cross-sections typically moved under twofold, but at worst by over 10⁵ (in Ge). By the later, fuller set of those repeats, about one in nine distances between the minima, and one in seven Huang–Rhys factors, moved by 10% or more. Searching 26 crossings in all coordinates changed their barriers by about 20% of their mean, and lowered 5 by over 0.1 eV. In a small cell, VASP's HSE06 repeated 172 sums of the two relaxation energies to 0.3% of their mean in the wider gaps, and to 0.5% in the narrower. In one more it ended in another electronic state, and was 55% higher. A barrier that rests on an extended curve is rough. Searching 61 defects again, with three times the random moves, found a lower state at 7 of their 183 stable charges (4%).", "definitions": "Q is the mass-weighted distance along the straight line from the higher charge's minimum (x = 0) to the lower's (x = 1). A charge's relaxation energy is its energy at the other's structure above its own minimum. Its phonon energy is from the cell's curvature along Q about that minimum, and its Huang–Rhys factor counts the phonons in its relaxation. A barrier on the curves is the least classical energy at which the two states meet, with the carrier at its band's edge. Tunnelling or a crossing off the line can make a real activation energy far lower, and a repulsive centre's field adds to it. Marcus's is (released − λ)²/4λ, for the mean relaxation energy λ, where the two are within twofold. A capture is inverted if it releases more than the final charge's relaxation energy. Light's energies are vertical ones, between the level and that band's edge. They're given where they lie in the gap and both charges keep the carrier on the defect, and don't show that it glows. A width is at half height, for a Gaussian. It takes one vibration along the line for all those in the cell, and so is narrower than they would give wherever soft and stiff ones both take part. A cross-section is for direct capture by many phonons alone, into one final structure, and is the coefficient over √(3kT/m), with the density-of-states mass. It leaves out capture through excited or hydrogen-like states, other vibrations, Auger capture and light, so a real one can be far larger. The carrier is taken to be in its band, though many oxides trap holes by themselves. A host's atom between the sites, with an empty site beside it, has sometimes just swung aside by about 1 Å, with its bonds whole. A small v is a vacancy.", "notes_with_values_in_HSE06_unless_they_name_another_method": ["In this host HSE06 traps a hole with no defect, about 0.18 eV from its band's edge. So a defect binds one only by as much as its level is deeper than that.", "Some of these results are doubtful; see the notes after them."], "band_gap_eV": {"HSE06": 5.29, "DD-r²SCAN": 6.01, "HISS": 6.14, "r²SCAN": 4.15}, "level_above_valence_band_eV": {"HSE06": 1.08, "DD-r²SCAN": 1.46, "HISS": 1.54, "r²SCAN": 0.43}, "distance_between_the_minima_u½Å": {"HSE06": 2.98, "DD-r²SCAN": 2.93, "HISS": 2.93, "r²SCAN": 2.76}, "longest_move_of_an_atom_Å": {"HSE06": 0.29, "DD-r²SCAN": 0.29, "HISS": 0.29, "r²SCAN": 0.26}, "part_of_each_relaxation_energy_from_ions_beyond_the_cell_eV": 0.27, "states": [{"charge": -1, "net_spin_μB": 1, "structure_in_HSE06": "One Sr lies on a 7-fold site of Zr, with 7 O at 2.29 to 2.49 Å.", "relaxation_is_a_rough_one_from_an_extended_curve_in": "HSE06, DD-r²SCAN and r²SCAN", "relaxation_energy_eV": {"HSE06": 1.29, "DD-r²SCAN": 1.37, "HISS": 1.47, "r²SCAN": 0.96}, "phonon_energy_meV": {"HSE06": 34, "DD-r²SCAN": 36, "HISS": 37, "r²SCAN": 31}, "Huang_Rhys_factor": {"HSE06": 33.0, "DD-r²SCAN": 34.0, "HISS": 35.0, "r²SCAN": 25.0}}, {"charge": -2, "net_spin_μB": 0, "structure_in_HSE06": "One Sr lies on a 7-fold site of Zr, with 7 O at 2.28 to 2.47 Å.", "relaxation_energy_eV": {"HSE06": 1.67, "DD-r²SCAN": 1.7, "HISS": 1.8, "r²SCAN": 1.41}, "phonon_energy_meV": {"HSE06": 35, "DD-r²SCAN": 36, "HISS": 37, "r²SCAN": 35}, "Huang_Rhys_factor": {"HSE06": 43.0, "DD-r²SCAN": 42.0, "HISS": 44.0, "r²SCAN": 36.0}}], "electron_capture": {"reaction": "Sr_Zr(-1) + e⁻ → Sr_Zr(-2)", "centre": "repulsive", "energy_released_eV": {"HSE06": 4.21, "DD-r²SCAN": 4.55, "HISS": 4.6, "r²SCAN": 3.72}, "Marcus's_barrier_eV": {"HSE06": 1.26, "DD-r²SCAN": 1.48, "HISS": 1.34, "r²SCAN": 1.36}, "emitted_light_eV": {"HSE06": 2.54, "DD-r²SCAN": 2.85, "HISS": 2.8, "r²SCAN": 2.31}, "its_width_at_0_K_eV": {"HSE06": 0.67, "DD-r²SCAN": 0.68, "HISS": 0.7, "r²SCAN": 0.63}, "absorbed_light_that_frees_the_carrier_eV": {"HISS": 6.07}, "direct_multiphonon_cross_section_at_300_K_cm²": {"HSE06": "under 1e-24", "DD-r²SCAN": "under 1e-24", "HISS": "under 1e-24", "r²SCAN": "under 1e-24"}, "in_HSE06": {"coupling_eV_per_u½Å": 0.028, "coupling_taken_at": "Sr_Zr(-1)", "Sommerfeld_factor_at_300_K": 0.012}}, "hole_capture": {"reaction": "Sr_Zr(-2) + h⁺ → Sr_Zr(-1)", "centre": "attractive", "energy_released_eV": {"HSE06": 1.08, "DD-r²SCAN": 1.46, "HISS": 1.54, "r²SCAN": 0.43}, "barrier_rests_on_an_extended_curve_in": "HSE06, DD-r²SCAN, HISS and r²SCAN", "barrier_on_the_curves_eV": {"HSE06": 0.01, "DD-r²SCAN": 0.0, "HISS": 0.0, "r²SCAN": 0.08}, "Marcus's_barrier_eV": {"HSE06": 0.03, "DD-r²SCAN": 0.0, "HISS": 0.0, "r²SCAN": 0.12}, "emitted_light_eV": {"HISS": 0.07}, "absorbed_light_that_frees_the_carrier_eV": {"HSE06": 2.75, "DD-r²SCAN": 3.16, "HISS": 3.34, "r²SCAN": 1.84}, "doubts_on_the_cross_section": "A value over 1.3e-14 cm² passes what s-wave scattering allows at 300 K, so it only shows that the capture is very fast.", "direct_multiphonon_cross_section_at_300_K_cm²": {"HSE06": 7.4e-14, "DD-r²SCAN": 1e-13, "HISS": 1.1e-13, "r²SCAN": 5.4e-15}, "its_range_among_the_hybrids_in_decades": 0.2, "in_HSE06": {"coupling_eV_per_u½Å": 0.011, "coupling_taken_at": "Sr_Zr(-1)", "Sommerfeld_factor_at_300_K": 26.0, "coefficient_at_300_K_cm³_per_s": 4.8e-07, "cross_section_cm²": {"150 K": 1.6e-13, "450 K": 4.5e-14}, "its_activation_energy_near_300_K_eV": -0.03}}, "agreement_between_methods": {"the_level_lies": {"in the gap's lower half": "HSE06, DD-r²SCAN, HISS and r²SCAN"}, "the_lower_barrier_on_the_curves_is": {"the hole's": "HSE06, DD-r²SCAN, HISS and r²SCAN"}, "the_electron's_capture_is": {"inverted": "HSE06, DD-r²SCAN, HISS and r²SCAN"}, "the_hole's_capture_is": {"not inverted": "HSE06 and r²SCAN", "inverted": "DD-r²SCAN and HISS"}, "range_of_λ_among_the_hybrids_as_percent_of_its_mean": 10}, "atoms_in_HSE06": {"orbital_that_takes_the_carrier": "By Löwdin's projections at x = 0.5 and one k-point, which can make like atoms differ, it has 46% on O3 (mostly p) and 34% on O8 (mostly p), and 8% on the half of the atoms that is furthest from the defect.", "bonds_and_near_distances_that_change_most_Å_from_-1_to_-2": ["O3–O8 2.09 → 2.45", "Zr2–O10 2.133 → 2.288", "O8–Zr3 2.200 → 2.082", "O3–Sr1 2.388 → 2.284", "Zr2–O3 2.038 → 1.936", "O9–Zr1 2.090 → 2.185", "O8–Zr2 2.443 → 2.366"], "columns": "atom | place at x = 0, in Å from the defect's middle | move to x = 1, in Å | moments at x = 0 and 1, in μB | Bader charges likewise", "nearest_atoms": ["Sr1 | 0.00 0.00 0.00 | 0.08 -0.04 0.00 | 0.03 0.00 | 1.60 1.59", "O1 | -1.15 -1.83 0.76 | 0.01 -0.01 0.01 | 0.00 0.00 | -1.32 -1.32", "O2 | 0.89 1.53 1.53 | 0.01 0.00 0.01 | 0.00 0.00 | -1.38 -1.38", "O3 | -2.14 0.98 -0.41 | 0.27 0.10 -0.03 | 0.52 0.00 | -1.02 -1.33", "O4 | -0.74 -0.81 -2.15 | -0.01 -0.02 0.01 | 0.00 0.00 | -1.32 -1.33", "O5 | 1.32 1.58 -1.31 | 0.03 0.00 -0.01 | 0.00 0.00 | -1.38 -1.38", "O6 | 1.76 -1.32 -1.13 | 0.04 -0.02 -0.01 | 0.00 0.00 | -1.39 -1.39", "O7 | 1.30 -1.25 1.73 | 0.02 -0.02 0.02 | 0.00 0.00 | -1.39 -1.39", "Zr1 | -2.40 0.25 -2.38 | 0.00 0.07 0.12 | 0.00 0.00 | 2.70 2.71", "Zr2 | -2.89 2.64 0.51 | 0.03 -0.12 -0.12 | -0.01 0.00 | 2.72 2.70", "O8 | -4.00 1.40 -1.27 | -0.13 0.05 -0.01 | 0.39 0.00 | -1.15 -1.39", "O9 | -3.10 -1.21 -3.70 | 0.00 0.02 0.03 | 0.00 0.00 | -1.39 -1.39", "O10 | -3.96 4.08 1.66 | -0.01 0.00 -0.01 | 0.00 0.00 | -1.40 -1.40", "Zr3 | -4.65 2.96 -2.67 | -0.01 -0.04 0.02 | 0.02 0.00 | 2.72 2.72"]}, "curves_in_HSE06": {"columns": "x | Q in u½Å | the cell's energy in eV above its own minimum, of Sr_Zr(-1) | of Sr_Zr(-2). Brackets mark a point that the curve leaves out, as one charge's electrons are changing their state there or before it, and a dash one that wasn't obtained.", "points": ["-1.32 | -3.92 | 2.607 | (7.693)", "-0.99 | -2.94 | 1.414 | 5.831", "-0.67 | -1.99 | 0.617 | 4.055", "-0.35 | -1.03 | 0.159 | 2.597", "0.00 | 0.00 | 0.000 | 1.399", "0.25 | 0.75 | 0.075 | 0.773", "0.50 | 1.49 | 0.285 | 0.338", "0.75 | 2.24 | 0.595 | 0.083", "1.00 | 2.98 | (0.788) | 0.000", "1.32 | 3.95 | (0.924) | 0.136", "1.68 | 5.01 | (1.373) | 0.597", "2.04 | 6.10 | (2.157) | 1.400", "2.43 | 7.24 | (3.336) | 2.601"]}, "host_crystal": {"primitive_cell_Å": ["5.1534 0.0000 -0.0098", "0.0000 5.2249 0.0000", "-0.8617 0.0000 5.2606"], "supercell_matrix": [[-1, -2, -1], [1, -2, 1], [-2, 1, 1]], "nearest_image_Å": 12.5, "means_over_directions_in_r²SCAN": {"optical_permittivity": 4.86, "static_permittivity": 20.1, "mean_longitudinal_optical_phonon_meV": 87}, "masses_of_one_band_and_valley_in_HSE06": {"electron": {"density_of_states": 3.1, "harmonic_mean": 1.4}, "hole": {"density_of_states": 3.3, "harmonic_mean": 2.6}}}, "notes_on_the_results": {"notes_with_values_in_HSE06_unless_they_name_another_method": ["Sr_Zr(-1) is never the lowest charge (a negative U), by at least 0.23 eV: 0 and -2 are equal at 1.32 eV from the valence band's edge."]}, "run_times": ["HSE06 relaxation and search for lower electronic states in our DFT code, 3 runs (144 atoms): 23 to 24 s each on one H100.", "HSE06 in our DFT code: both charges' relaxations, the points of both curves, and the searches for lower electronic states (144 atoms): 184 s on one H100.", "HSE06 relaxation of the perfect supercell, and band edges in the primitive cell, in our DFT code (144 atoms): 16 s on one H200.", "HSE06 electron–phonon couplings with the band edges in our DFT code (144 atoms): 89 s on one H100.", "DD-r²SCAN in our DFT code: both charges' relaxations, the points of both curves, and the searches for lower electronic states (144 atoms): 235 s on one H100.", "DD-r²SCAN relaxation of the perfect supercell, and band edges in the primitive cell, in our DFT code (144 atoms): 24 s on one H200.", "HISS in our DFT code: both charges' relaxations, the points of both curves, and the searches for lower electronic states (144 atoms): 226 s on one H100.", "HISS relaxation of the perfect supercell, and band edges in the primitive cell, in our DFT code (144 atoms): 33 s on one H200.", "r²SCAN in our DFT code: both charges' relaxations, the points of both curves, and the searches for lower electronic states (144 atoms): 897 s on 32 vCPUs (AMD EPYC 9755).", "r²SCAN relaxation of the perfect supercell, and band edges in the primitive cell, in our DFT code (144 atoms): 12 s on 32 vCPUs (AMD EPYC)."]}